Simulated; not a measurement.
{"formula": "Ba2Zn7F18", "space_group": "P-1", "property": "electric field gradients and quadrupole couplings", "method": {"name": "r²SCAN", "program": "dft", "known_error": "In our tests on 74 crystals, 83 quadrupole couplings of various elements lay typically 10% from the measured ones, and within 25% four times in five, though small ones can be far off."}, "notes": ["The gradients are for atoms at rest. Vzz is the tensor's principal value of largest size. A coupling is the size of eQVzz/h, for the isotope's tabulated quadrupole moment Q (Stone, IAEA, INDC(NDS)-0833, 2021). A site's number counts its element's sites in the structure's order.", "The remaining notes are on the crystal's structure and ground state.", "The gap of a halide in r²SCAN is typically 25 to 35% too narrow, by our tests."], "caution": "Some of these results are doubtful; see the notes after them.", "values": {"sites": {"Ba": {"Vzz_1e21_V_per_m2": 2.35, "asymmetry": 0.9, "isotope": "137Ba", "quadrupole_coupling_size_MHz": 13.4, "highest_NQR_line_MHz": 7.55}, "Zn1": {"Vzz_1e21_V_per_m2": 2.34, "asymmetry": 0.54, "Vzz_axis": "at 89° to its shortest bond (to F)", "isotope": "67Zn", "quadrupole_coupling_size_MHz": 6.92, "highest_NQR_line_MHz": 1.97}, "Zn2": {"Vzz_1e21_V_per_m2": 2.07, "asymmetry": 0.61, "Vzz_axis": "at 85° to its shortest bond (to F)", "isotope": "67Zn", "quadrupole_coupling_size_MHz": 6.11, "highest_NQR_line_MHz": 1.72}, "Zn3": {"Vzz_1e21_V_per_m2": -1.86, "asymmetry": 0.42, "Vzz_axis": "at 14° to its shortest bond (to F)", "isotope": "67Zn", "quadrupole_coupling_size_MHz": 5.48, "highest_NQR_line_MHz": 1.59}, "Zn4": {"Vzz_1e21_V_per_m2": 1.65, "asymmetry": 0.54, "Vzz_axis": "at 80° to its shortest bond (to F)", "isotope": "67Zn", "quadrupole_coupling_size_MHz": 4.86, "highest_NQR_line_MHz": 1.39}, "F1": {"Vzz_1e21_V_per_m2": 5.72, "asymmetry": 0.59}, "F2": {"Vzz_1e21_V_per_m2": -8.07, "asymmetry": 0.65}, "F3": {"Vzz_1e21_V_per_m2": 5.45, "asymmetry": 0.65}, "F4": {"Vzz_1e21_V_per_m2": 7.95, "asymmetry": 0.84}, "F5": {"Vzz_1e21_V_per_m2": -4.25, "asymmetry": 0.55}, "F6": {"Vzz_1e21_V_per_m2": -5.53, "asymmetry": 0.44}, "F7": {"Vzz_1e21_V_per_m2": -3.38, "asymmetry": 0.16}, "F8": {"Vzz_1e21_V_per_m2": -4.22, "asymmetry": 0.67}, "F9": {"Vzz_1e21_V_per_m2": 7.99, "asymmetry": 0.76}}}, "structure": {"cell": {"a": 7.015, "b": 7.298, "c": 7.484, "alpha": 94.25, "beta": 92.98, "gamma": 116.28}, "sites": [["Ba", "2i", 0.3152, 0.689, 0.1316], ["Zn", "1a", 0, 0, 0], ["Zn", "2i", 0.1792, 0.3804, 0.6941], ["Zn", "2i", 0.1913, 0.8717, 0.6794], ["Zn", "2i", 0.391, 0.2693, 0.3773], ["F", "2i", 0.0803, 0.283, 0.9299], ["F", "2i", 0.0925, 0.126, 0.263], ["F", "2i", 0.101, 0.6048, 0.7832], ["F", "2i", 0.1107, 0.7736, 0.4244], ["F", "2i", 0.2835, 0.0093, 0.9442], ["F", "2i", 0.2994, 0.1769, 0.6227], ["F", "2i", 0.3194, 0.5119, 0.4726], ["F", "2i", 0.4797, 0.561, 0.8233], ["F", "2i", 0.4982, 0.9264, 0.6838]], "relaxed_in": "r²SCAN", "starting_structure": "a measured one from the Crystallography Open Database"}, "ground_state": {"method": "r²SCAN", "program": "dft", "energy_above_hull_meV_per_atom": 0, "magnetic_order": "none"}, "notes_on_the_results": {"notes": ["Where the asymmetry is near 1, Vzz's sign and axis say little."]}, "run_times": {"this_property": ["r²SCAN single point with electric field gradients (27 atoms, 120 k-points): 16 s on 16 vCPUs (AMD EPYC)."]}}